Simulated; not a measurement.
{"formula": "Sc2Pt3Cu2", "space_group": "C2/m", "property": "relaxed structure and formation energy", "method": {"name": "r²SCAN", "program": "our DFT code", "known_error": "On alloys and other crystals with few anions or none in our tests, it missed measured formation enthalpies by 0.05 eV per atom and volumes by 1.5% on average. Its competing phases and elements may have used any of our builds. Put on one zero, their energies agreed within 0.13 meV per atom in nine of ten, but about one magnetic run in fifty ended in another state."}, "notes": ["A learned potential took the relaxation's first steps, and DFT finished it. No distortion of lower symmetry was looked for, except any that an order of spins or orbitals brings, so the crystal may be unstable against one.", "The values with spin–orbit coupling rest on a further run, with no atom moved. All the others leave it out. In our tests on six compounds, our DFT code and VASP differed by 0.01 eV per atom on average in the coupling's effect on the formation energy.", "The hull is built from a list of measured and predicted phases of these elements, in the same method. Most of those were relaxed by a learned potential and then loosely by DFT, which in a few left the potential's cell as it was.", "In our tests the cohesive energies of 22 transition metals missed by 0.4 eV per atom on average, and a compound carries its elements' errors in proportion.", "The states at the Fermi level are averaged over about 0.1 eV.", "A label such as Pt1 counts that element's sites, in the structure's order.", "The formation energy is relative to hcp Sc (ferromagnetic in r²SCAN, unlike the real metal; the moments lower that metal by about 40 meV per Sc atom), fcc Pt and fcc Cu.", "Our list of phases has no other structure of this formula, so none was compared."], "values": {"formation_energy_eV_per_atom": -0.816, "energy_above_hull_meV_per_atom": 106, "cohesive_energy_eV_per_atom": 5.51, "band_gap_eV": 0.0, "states_at_fermi_level_per_eV_per_atom": 0.42, "unenhanced_sommerfeld_coefficient_mJ_per_K2_per_mol_of_atoms": 0.98, "density_g_per_cm3": 11.96, "volume_Å3_per_atom": 15.91, "magnetic_order": "none", "formation_energy_with_spin_orbit_eV_per_atom": -0.79, "band_gap_with_spin_orbit_eV": 0.0, "states_at_fermi_level_with_spin_orbit_per_eV_per_atom": 0.45, "dimensions_of_bonding": 3, "is_polar": false, "nearest_neighbours_Å": {"Pt–Cu": 2.55, "Sc–Pt": 2.68}, "neighbours": {"Sc": "7 Pt at 2.68 to 2.84 Å, 4 Cu (1 at 2.84, 2 at 2.99 and 1 at 3.00 Å) and 3 Sc (1 at 3.38 and 2 at 3.41 Å)", "Pt1": "2 Cu at 2.55 Å (180° apart), 6 Sc (4 at 2.82 and 2 at 2.84 Å) and 6 Pt (2 at 3.11 and 4 at 3.15 Å)", "Pt2": "4 Cu (1 at 2.55, 1 at 2.71 and 2 at 2.75 Å), 4 Sc (2 at 2.68, 1 at 2.72 and 1 at 2.83 Å) and 4 Pt (1 at 2.97, 1 at 3.11 and 2 at 3.15 Å)", "Cu": "5 Pt (2 at 2.55, 1 at 2.71 and 2 at 2.75 Å), 2 Cu at 2.56 Å and 4 Sc (1 at 2.84, 2 at 2.99 and 1 at 3.00 Å)"}, "lowest_mixture_of_other_formulas": [{"formula": "ScPt2Cu", "space_group": "P4/mmm", "share_of_atoms": 0.571, "formation_energy_eV_per_atom": -0.954, "structure_is_from": "OQMD"}, {"formula": "ScPt", "space_group": "Cmcm", "share_of_atoms": 0.286, "formation_energy_eV_per_atom": -1.32, "structure_is_from": "OQMD"}, {"formula": "Cu", "share_of_atoms": 0.143}], "energy_above_that_mixture_meV_per_atom": 106}, "structure": {"cell": {"a": 7.84, "b": 4.521, "c": 7.281, "beta": 120.29}, "sites": [["Sc", "4i", 0.2539, 0, 0.8271], ["Pt", "2a", 0, 0, 0], ["Pt", "4i", 0.4585, 0, 0.2772], ["Cu", "4i", 0.1893, 0, 0.406]], "relaxed_in": "r²SCAN", "before_relaxation": {"source": "a calculated one from the Alexandria database", "space_group": "C2/m", "cell": {"a": 7.889, "b": 4.554, "c": 7.314, "beta": 119.81}, "sites": [["Sc", "4i", 0.2553, 0, 0.8284], ["Pt", "2a", 0, 0, 0], ["Pt", "4i", 0.4575, 0, 0.2775], ["Cu", "4i", 0.1862, 0, 0.4074]]}}, "notes_on_the_results": {"notes": ["The ScPt in the mixture lies 15 meV per atom below a measured form, which is in space group Pm-3m (COD 1523662).", "No lower state came from starting with parallel spins."]}, "run_times": {"relaxation_and_ground_state": ["The learned potential PET-MAD, first guess at the structure, which DFT may not use (7 atoms): 12 s on 4 vCPUs (AMD EPYC).", "Our DFT code, r²SCAN single point, 4 runs (7 atoms): from 13 s (75 k-points, spin-polarised) to 29 s (320 k-points, spin-polarised, light settings) on 4 vCPUs (Intel Xeon), summing to 80 s.", "Our DFT code, r²SCAN single point (7 atoms, 847 k-points): 7 s on 16 vCPUs (AMD EPYC).", "Our DFT code, r²SCAN relaxation (7 atoms, 320 k-points, 6 steps): 8 s on 16 vCPUs (AMD EPYC).", "Our DFT code, r²SCAN single point with band energies (7 atoms, 450 k-points, bands at 578 k-points): 28 s on 16 vCPUs (Intel Xeon).", "Our DFT code, r²SCAN single point with density of states (7 atoms, 196 k-points, 1,568-point k-mesh for the density of states): 6 s on 16 vCPUs (AMD EPYC).", "Our DFT code, r²SCAN+SOC single point with density of states (7 atoms, 196 k-points, 1,568-point k-mesh for the density of states): 40 s on 16 vCPUs (Intel Xeon).", "Together these used 30 vCPU-minutes."]}}